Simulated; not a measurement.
{"formula": "Ba2AgIn3", "space_group": "Cm", "property": "magnetic ground state among collinear orders", "method": {"name": "r²SCAN", "program": "dft", "known_error": "On metals with no moment on V to Ni or in an f shell in our tests, it told rightly whether a magnet has a net moment or is an antiferromagnet in 4 of 7, gave moments to 7 of 18 that have no magnetic order, and made weak magnets' moments several times too large. Its competing phases and elements may have used any of our builds. Put on one zero, their energies agreed within 0.13 meV per atom in nine of ten, but about one magnetic run in fifty ended in another state."}, "notes": ["The moments are spins alone, and a site's is that within a sphere whose radius is about 0.4 of its atom's shortest bond.", "A label such as Ba2 counts that element's sites, in the structure's order.", "The polarisation is averaged over about 0.1 eV."], "caution": "Some of these results are doubtful; see the notes after them.", "values": {"magnetic_order": "ferromagnetic", "kind_of_order_is_decided_in_this_method": false, "net_moment_μB_per_formula_unit": 0.37, "magnetisation_T": 0.022, "site_moments_μB": {"Ba2": 0.03, "In1": 0.05}, "spin_polarisation_at_fermi_level_percent": 15}, "structure": {"cell": {"a": 12, "b": 5.118, "c": 8.471, "beta": 132.93}, "sites": [["Ba", "2a", 0, 0, 0], ["Ba", "2a", 0.0942, 0, 0.6003], ["Ag", "2a", 0.3826, 0, 0.5792], ["In", "2a", 0.3874, 0, 0.2008], ["In", "2a", 0.7058, 0, 0.0212], ["In", "2a", 0.7192, 0, 0.4045]], "relaxed_in": "r²SCAN", "starting_structure": "a calculated one from the Alexandria database"}, "ground_state": {"method": "r²SCAN", "program": "dft", "energy_above_hull_meV_per_atom": 32}, "notes_on_the_results": {"notes": ["The magnetic order is undecided, since a rougher run with opposed spins, which are slight within the atomic spheres, ended near or below parallel spins and wasn't followed up. The values are for the lowest of the other states. DFT often gives a metal weak moments that the real one lacks, so this one's may not be real.", "No state is clearly lower than this one, of those found from seven collinear starts. One rougher run, whose opposed spins are slight within the atomic spheres, ended 0.4 meV per magnetic atom above parallel spins, and isn't counted among the other states. The atoms that count as magnetic here are half of the Ba and 1/3 of the In."]}}